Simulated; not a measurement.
{"formula": "BaCaReN3", "space_group": "P6_3/mmc", "property": "refractive index and optical absorption", "method": {"name": "r²SCAN by independent particles, moved to HSE06's gap, without excitons, local fields, phonons or spin–orbit coupling", "program": "dft", "known_error": "In our tests on 54 crystals with direct gaps over 1.2 eV, it missed the refractive index measured below the gap by 3% on average, while Abbe numbers were about a quarter too high, and absorption near the edge was often only half the measured."}, "notes": ["If p, d or f levels of Re form a band edge, spin–orbit coupling mixes them, which can brighten a weak or forbidden transition, though not one that parity forbids.", "The onsets share the error of HSE06's gap. In our tests on 150 semiconductors to which it gave 1 to 4 eV, HSE06 missed the measured gap by 0.3 eV on average, and was up to about 1 eV too narrow in ionic ones.", "The remaining notes are on the crystal's structure and ground state.", "The gap in r²SCAN is typically 20 to 30% too narrow, by our tests."], "caution": "Some of these results are doubtful; see the notes after them.", "values": {"refractive_index_at_long_wavelengths": 2.26, "electronic_permittivity": 5.11, "refractive_index_at_589_nm": 2.35, "refractive_index_at_589_nm_by_polarisation": {"across c": 2.38, "along c": 2.29}, "birefringence_at_long_wavelengths": 0.095, "birefringence_at_589_nm": 0.089, "abbe_number": 19, "onset_of_direct_absorption_at_1_per_μm_eV": 3.69, "onset_above_band_gap_eV": 0.37, "onset_of_direct_absorption_at_10_per_μm_eV": 4.14, "direct_absorption_at_589_nm_per_μm": 0, "efficiency_of_an_ideal_solar_cell_0.5_μm_thick_by_direct_absorption_percent": 0.6}, "structure": {"cell": {"a": 6.24, "c": 6.808}, "sites": [["Ba", "2c", "1/3", "2/3", 0.25], ["Ca", "2a", 0, 0, 0], ["Re", "2d", "1/3", "2/3", 0.75], ["N", "6h", 0.832, 0.664, 0.25]], "relaxed_in": "r²SCAN", "starting_structure": "a calculated one from the Alexandria database"}, "ground_state": {"method": "r²SCAN", "program": "dft", "energy_above_hull_meV_per_atom": 0, "magnetic_order": "none"}, "notes_on_the_results": {"notes": ["Every transition is moved up by 0.88 eV, which makes the least direct gap 3.61 eV, as in HSE06. The band gap in HSE06 is 3.31 eV, and without phonons nothing is absorbed between the two.", "The transition across r²SCAN's least direct gap, at Γ, is forbidden or nearly so: its Kane energy 2|p|²/m is under 0.01 eV. The first transition at that point whose mean Kane energy is 1 eV or more lies 0.84 eV higher.", "The polarisations' onsets lie close together: their spread, from where one reaches 1 per μm to where all do, is 0.01 eV.", "Up to 11 eV, the mean ε₂, smoothed by 0.1 eV, has peaks of 1.2 at 4.2 eV, 10 at 5.9 eV, 10 at 6.9 eV and 4.7 at 8.4 eV.", "Spin–orbit coupling, which is left out, narrows the least direct gap by 0.06 eV, and may move the onsets by as much."]}, "run_times": {"this_property": ["HSE06 single point with band energies (12 atoms, 4×4×4 k-mesh, bands at 3 k-points): 11 s on 16 vCPUs (AMD EPYC).", "r²SCAN single point with independent-particle optics (12 atoms, 100 k-points, 126 bands, k·p interpolation between the k-points): 93 s on 4 vCPUs (Intel Xeon).", "r²SCAN single point with independent-particle optics (12 atoms, 100 k-points, 1 k-point for the optics, 52 empty bands): 15 s on 4 vCPUs (Intel Xeon).", "Together these used 10 vCPU-minutes."]}}